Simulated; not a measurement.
{"formula": "Ti6PtTe2", "space_group": "P-62m", "property": "Bader charges", "method": {"name": "r²SCAN, with Bader's analysis of the density", "program": "our DFT code", "known_error": "In our tests on over 100 crystals, our DFT code's and VASP's mean charges of an element differed by 0.01 e in the median, and by about 0.3 e at most, in perchlorates, where our DFT code's match a calculation with all the electrons."}, "notes": ["Sites are numbered by element in the order of the structure's list, and are given only where an element's atoms differ by 0.05 e or more.", "A Bader charge is not an oxidation state: in a salt it's usually smaller, and in an alloy it also counts how the atoms share the space.", "Our own script averages the atoms' charges, and gives any maximum of the density on a bond between two like atoms of a non-metal or metalloid to those atoms.", "Electrons between the atoms, as in an electride, count as an atom's unless the density has a maximum there.", "The values leave out spin–orbit coupling."], "structure": {"cell": {"a": 7.251, "c": 3.571}, "sites": [["Ti", "3f", 0.4064, 0, 0], ["Ti", "3g", 0.7501, 0, 0.5], ["Pt", "1a", 0, 0, 0], ["Te", "2d", "1/3", "2/3", 0.5]], "relaxed_in": "r²SCAN", "starting_structure": "a calculated one from the Open Quantum Materials Database"}, "values": {"mean_charges_e": {"Ti": 1.06, "Pt": -2.72, "Te": -1.82}, "charges_of_unlike_sites_e": {"Ti1": 0.98, "Ti2": 1.14}, "mean_basin_volumes_Å3": {"Ti": 12.6, "Pt": 28.0, "Te": 29.5}}, "ground_state": {"method": "r²SCAN", "program": "our DFT code", "energy_above_hull_meV_per_atom": 89, "magnetic_order": "none"}, "run_times": {"this_property": ["Our DFT code, r²SCAN single point with Bader charges (9 atoms, 686 k-points): 44 s on 4 vCPUs (AMD EPYC)."]}}